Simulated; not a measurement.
{"formula": "Cu3MgTe4", "space_group": "P-43m", "property": "orbital make-up of the electronic states", "method": {"name": "r²SCAN, with Löwdin's projections of the states", "program": "our DFT code", "known_error": "In our tests on 61 crystals, our DFT code and VASP agreed within 0.05 eV on a centre and 1 point on a share nine times in ten, but another choice of orbitals often changes a share by 10 to 60% of itself, and typically moves a centre by 0.1 eV, or by 0.3 for an early metal's d and 0.7 for a metal's p."}, "notes": ["Our DFT code projects the states on free atoms' orbitals, made orthogonal by Löwdin's method, and our own script averages over energy, so counts and shares are approximate.", "A shell's centre is the mean energy of the middle 80% of its filled states, over all its element's atoms, and its marks are the means around their 10% and 90% points. Its count includes its share of the bonds, so a formally empty shell has one too.", "Energies are from the Fermi level, and states are counted down to −12 eV, or −17 for Te 5s and Te 5p. A shell may have gaps between its marks, so its centre is a mean and needn't be a level. Weight in a distant band can pull a mark far out, and the centre too.", "Densities of states are of both spins, and are converged to about 5%, except beside narrow peaks and in dips. Those at the Fermi level are averaged over about 0.1 eV, so beside a steep edge they take in its tail.", "The rest of the states lies in shells that aren't named, such as most elements' outer s, or in no orbital, as between the atoms. Most metals' empty p shells aren't projected on, so their neighbours' counts and shares take in part of that weight.", "These states are calculated without spin–orbit coupling, which would split Te 5p."], "structure": {"cell": {"a": 5.828}, "sites": [["Cu", "3c", 0, 0.5, 0.5], ["Mg", "1b", 0.5, 0.5, 0.5], ["Te", "4e", 0.2275, 0.2275, 0.2275]], "relaxed_in": "r²SCAN", "starting_structure": "a calculated one from the Alexandria database"}, "values": {"filled_shells": {"Cu 3d": {"electrons_per_atom": 9.7, "centre_eV": -2.63, "lower_mark_eV": -3.5, "upper_mark_eV": -1.4}, "Te 5s": {"electrons_per_atom": 1.9, "centre_eV": -11.09, "lower_mark_eV": -11.7, "upper_mark_eV": -7.1}, "Te 5p": {"electrons_per_atom": 4.6, "centre_eV": -2.57, "lower_mark_eV": -4.6, "upper_mark_eV": -0.4}}, "states_at_the_fermi_level_per_eV_per_atom": 0.6, "mean_states_per_eV_per_atom_in_ranges_from_the_fermi_level": {"−1.5 to 0 eV": 0.86, "−0.3 to 0 eV": 0.72, "0 to 0.3 eV": 0.47, "0 to 1.5 eV": 0.25}, "shares_at_the_fermi_level_percent": {"Te 5p": 72, "Cu 3d": 22, "Te 5s": 1, "the rest": 5}, "states_at_the_fermi_level_per_eV_per_atom_of_its_element": {"Cu 3d": 0.35, "Te 5s": 0.009, "Te 5p": 0.86}}, "ground_state": {"method": "r²SCAN", "program": "our DFT code", "energy_above_hull_meV_per_atom": 108, "magnetic_order": "none"}, "notes_on_the_results": {"notes": ["Within 1.5 eV of the Fermi level the density of states, per eV and atom and averaged over about 0.1 eV, is highest (1.16) at the lower end of that range. Within 1.5 eV of the Fermi level it is lowest (0.000) at the upper end of that range."]}, "run_times": {"this_property": ["Our DFT code, r²SCAN single point with density of states (8 atoms, 6×6×6 k-mesh, 11×11×11 k-mesh for the density of states): 25 s on 4 vCPUs (AMD EPYC)."]}}